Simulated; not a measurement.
{"material": "amorphous Si₃₂Ge₂₉Se₃₉", "nominal_atomic_percent": {"Ge": 29.0, "Se": 39.0, "Si": 32.0}, "how_its_cells_were_made": "A learned potential (a NEP) cooled 6 melts of about 100 atoms (starting temperature 1200 K) at 0.7 K/ps, under 0.3 GPa, and another, PET-MAD, annealed them. VASP, in r²SCAN+rVV10 without spin, then relaxed each glass's atoms and volume at 0 K. The melts were cooled under a load, which was chosen to bring six trial glasses near their measured densities. So fast a quench leaves more disorder than a real glass has, and the composition may really crystallise or unmix.", "cell": "Number 2 of 6. One cell's values scatter about the glass's.", "atoms_in_the_cell": {"Ge": 29, "Se": 39, "Si": 32}, "structure": {"method": "A learned potential's quench, last relaxed in r²SCAN+rVV10 by our DFT code.", "cubic_cell_side_angstrom": 13.639, "positions_angstrom": {"Ge": [[0.0, 0.68, 2.27], [4.26, 11.37, 7.79], [11.14, 0.52, 5.18], [4.45, 3.62, 6.27], [0.08, 0.28, 4.68], [9.14, 0.61, 3.51], [5.68, 2.59, 4.38], [4.01, 13.15, 5.96], [7.12, 12.24, 0.61], [4.41, 13.42, 11.0], [13.26, 4.21, 8.68], [7.8, 3.44, 9.43], [4.93, 12.83, 13.36], [0.53, 13.12, 12.04], [1.61, 0.72, 0.44], [4.46, 7.31, 13.17], [12.36, 1.08, 11.04], [5.2, 0.15, 3.72], [3.96, 0.64, 1.39], [7.3, 9.85, 5.68], [11.03, 1.82, 7.39], [9.73, 7.97, 1.36], [2.45, 5.54, 7.45], [3.67, 10.72, 13.31], [8.0, 2.88, 3.52], [2.32, 10.85, 9.27], [3.07, 1.63, 6.79], [2.13, 13.08, 10.18], [2.03, 2.67, 10.55]], "Se": [[9.47, 10.26, 8.75], [5.5, 9.45, 12.2], [0.31, 10.92, 7.93], [7.47, 12.22, 6.21], [8.72, 8.57, 12.92], [13.61, 10.74, 12.05], [5.68, 5.52, 11.87], [1.46, 2.22, 5.11], [7.37, 2.37, 1.15], [7.41, 1.38, 8.09], [10.71, 8.18, 5.64], [5.82, 12.18, 9.49], [11.2, 11.86, 5.94], [0.65, 10.33, 1.97], [2.97, 6.57, 5.07], [10.02, 11.87, 11.86], [9.55, 4.65, 5.84], [8.68, 5.95, 2.37], [8.45, 1.41, 11.79], [6.24, 8.95, 2.12], [2.66, 7.5, 1.81], [12.77, 6.65, 2.94], [2.28, 12.27, 4.51], [4.46, 4.0, 2.82], [1.46, 4.93, 10.07], [13.29, 5.34, 6.48], [8.2, 7.09, 8.33], [12.02, 12.88, 1.28], [9.82, 10.0, 2.63], [4.48, 2.44, 10.82], [6.58, 6.75, 4.93], [9.34, 5.01, 12.43], [12.76, 2.92, 2.64], [12.79, 6.71, 12.59], [4.89, 6.31, 8.41], [2.45, 7.74, 11.71], [2.03, 7.85, 8.43], [11.76, 7.48, 9.27], [2.4, 4.58, 13.44]], "Si": [[9.45, 0.42, 8.47], [5.12, 2.72, 1.09], [7.64, 5.61, 6.63], [1.64, 1.21, 8.69], [12.36, 7.43, 7.08], [11.49, 4.94, 11.7], [1.7, 8.55, 4.97], [13.03, 1.8, 8.74], [11.22, 2.76, 0.97], [11.3, 5.24, 9.39], [9.44, 12.05, 7.34], [10.09, 0.22, 10.71], [12.46, 2.95, 12.57], [7.28, 12.62, 3.0], [4.5, 3.83, 12.77], [2.11, 9.96, 11.59], [7.09, 9.87, 0.18], [6.14, 4.32, 7.83], [4.81, 7.33, 6.29], [10.12, 4.86, 0.95], [8.94, 13.36, 13.27], [9.0, 8.78, 7.08], [4.93, 9.68, 6.13], [1.18, 2.74, 12.84], [11.67, 6.61, 0.91], [2.96, 9.78, 1.91], [0.75, 8.23, 2.89], [0.6, 8.83, 7.0], [7.65, 10.31, 3.37], [10.22, 0.65, 1.36], [3.31, 10.16, 4.32], [9.83, 3.88, 8.02]]}}, "density": {"method": "The volume that VASP's r²SCAN+rVV10 gave after the learned potential's quench.", "known_error": "It was about 4% under the measured density in 32 chalcogenide glasses and films.", "g_per_cm3": 3.98}, "thermal_conductivity": {"method": "Calculated by the harmonic theory of Allen and Feldman, in r²SCAN+rVV10 without spin, by our plane-wave PAW DFT code. That relaxed the cell's atoms again at its volume, to 0.003 eV/Å, and found its force constants by perturbation theory, at 300 eV and Γ. They were interpolated to 4×4×4 wavevectors. The long-ranged forces of the Born charges are left out in this cell, where the filled and empty levels at that k-point, which may be a defect's, lie within 0.5 eV, and the levels there are smeared by 0.05 eV. A mode's diffusivity sums its couplings to the others by the heat flux, and we gave that sum's delta function a Gaussian's standard deviation of 0.57 meV, which is four spacings of the lower half of the modes. The modes have Bose–Einstein statistics, and the structure is frozen at every temperature. Anharmonicity, the long free paths of sound waves, any electrons' heat and a film's interfaces are left out.", "known_error": "It usually reads low, and it failed its check on changes. For about 35 chalcogenide glasses and films at room temperature, it gave a median of about 0.75 of the measured value, and 0.6 to 1.15 for eight in ten. Most bulk selenides read about 0.7, as did Ge₂Sb₂Te₅, the best-measured film, while one laboratory's films and two Te-rich glasses mostly read high. It followed the changes among bulk Ge–Ga–Se glasses, but among like tellurides it did worse than assuming none. Other temperatures are unchecked, and many such glasses soften or crystallise below 600 K.", "at_300_k_w_per_m_k": 0.228, "along_x_y_and_z_at_300_k_w_per_m_k": [0.243, 0.224, 0.218], "by_temperature_w_per_m_k": {"100 K": 0.194, "150 K": 0.213, "200 K": 0.221, "250 K": 0.225, "300 K": 0.228, "400 K": 0.231, "500 K": 0.232, "600 K": 0.233}}, "run_times": ["r²SCAN+rVV10 relaxation, perturbation theory and Allen–Feldman sums in our DFT code (100 atoms): 661 s on 16 vCPUs (AMD EPYC)."]}